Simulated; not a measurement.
{"formula": "Ca2NiRh3Ga4", "space_group": "P-4m2", "property": "Bader charges", "method": {"name": "r²SCAN, with Bader's analysis of the density", "program": "our DFT code", "known_error": "In our tests on over 100 crystals, our DFT code's and VASP's mean charges of an element differed by 0.01 e in the median, and by about 0.3 e at most, in perchlorates, where our DFT code's match a calculation with all the electrons."}, "notes": ["Sites are numbered by element in the order of the structure's list, and are given only where an element's atoms differ by 0.05 e or more.", "A Bader charge is not an oxidation state: in a salt it's usually smaller, and in an alloy it also counts how the atoms share the space.", "Our own script averages the atoms' charges, and gives any maximum of the density on a bond between two like atoms of a non-metal or metalloid to those atoms.", "Electrons between the atoms, as in an electride, count as an atom's unless the density has a maximum there."], "values": {"mean_charges_e": {"Ca": 1.43, "Ni": -0.37, "Rh": -1.09, "Ga": 0.2}, "charges_of_unlike_sites_e": {"Rh1": -0.9, "Rh2": -1.19, "Ga1": 0.33, "Ga2": 0.32, "Ga3": 0.07}, "mean_basin_volumes_Å3": {"Ca": 13.5, "Ni": 16.1, "Rh": 23.1, "Ga": 15.9}}, "structure": {"cell": {"a": 4.154, "c": 10.205}, "sites": [["Ca", "2g", 0, 0.5, 0.2435], ["Ni", "1a", 0, 0, 0], ["Rh", "1b", 0.5, 0.5, 0], ["Rh", "2g", 0, 0.5, 0.6339], ["Ga", "1c", 0.5, 0.5, 0.5], ["Ga", "1d", 0, 0, 0.5], ["Ga", "2g", 0, 0.5, 0.8766]], "relaxed_in": "r²SCAN", "starting_structure": "a calculated one from the Alexandria database"}, "ground_state": {"method": "r²SCAN", "program": "our DFT code", "energy_above_hull_meV_per_atom": 29, "magnetic_order": "none"}, "run_times": {"this_property": ["Our DFT code, r²SCAN single point with Bader charges (10 atoms, 486 k-points): 49 s on 4 vCPUs (AMD EPYC)."]}}